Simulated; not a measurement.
{"formula": "Sr3CaAu6Sn4", "space_group": "R-3m", "property": "relaxed structure and formation energy", "method": {"name": "r²SCAN", "program": "dft", "known_error": "On alloys and other crystals with few anions or none in our tests, it missed measured formation enthalpies by 0.05 eV per atom and volumes by 1.5% on average. Its competing phases and elements may have used any of our builds. Put on one zero, their energies agreed within 0.13 meV per atom in nine of ten, but about one magnetic run in fifty ended in another state."}, "notes": ["A learned potential took the relaxation's first steps, and DFT finished it. No distortion of lower symmetry was looked for, except any that an order of spins or orbitals brings, so the crystal may be unstable against one.", "The values with spin–orbit coupling rest on a further run, with no atom moved. All the others leave it out.", "The hull is built from a list of measured and predicted phases of these elements, in the same method. Most of those were relaxed by a learned potential and then loosely by DFT, which in a few left the potential's cell as it was.", "In our tests the cohesive energies of 22 transition metals missed by 0.4 eV per atom on average, and a compound carries its elements' errors in proportion.", "The states at the Fermi level are averaged over about 0.1 eV.", "A label such as Sr1 counts that element's sites, in the structure's order.", "The formation energy is relative to fcc Sr (ferromagnetic in r²SCAN, unlike the real metal; the moments lower that metal by about 8 meV per Sr atom), fcc Ca, fcc Au and grey Sn.", "Our list of phases has no other structure of this formula, so none was compared.", "r²SCAN puts grey tin, the reference for Sn, about 0.1 eV per atom too far below white tin, the metal (against the real difference in Mehl et al., arXiv:2010.07168). So a metal's formation energy can be about 0.1 eV too high for each Sn atom, as our fit to measured intermetallics also finds, with a wide scatter. That changes its energy above the hull only where elemental Sn is a competing phase."], "structure": {"cell": {"a": 4.891, "c": 49.95}, "sites": [["Sr", "3a", 0, 0, 0], ["Sr", "6c", 0, 0, 0.0792], ["Ca", "3b", 0, 0, 0.5], ["Au", "6c", 0, 0, 0.1439], ["Au", "6c", 0, 0, 0.2943], ["Au", "6c", 0, 0, 0.4382], ["Sn", "6c", 0, 0, 0.2047], ["Sn", "6c", 0, 0, 0.3771]], "relaxed_in": "r²SCAN", "before_relaxation": {"source": "a calculated one, made by putting other elements into a structure from the Materials Project or the Crystallography Open Database and relaxing it with the learned potential PET-OMat", "space_group": "R-3m", "cell": {"a": 4.96, "c": 49.628}, "sites": [["Sr", "3a", 0, 0, 0], ["Sr", "6c", 0, 0, 0.0784], ["Ca", "3b", 0, 0, 0.5], ["Au", "6c", 0, 0, 0.1442], ["Au", "6c", 0, 0, 0.2956], ["Au", "6c", 0, 0, 0.4372], ["Sn", "6c", 0, 0, 0.2053], ["Sn", "6c", 0, 0, 0.376]]}}, "values": {"formation_energy_eV_per_atom": -0.692, "energy_above_hull_meV_per_atom": 34, "cohesive_energy_eV_per_atom": 3.62, "band_gap_eV": 0.0, "states_at_fermi_level_per_eV_per_atom": 0.35, "unenhanced_sommerfeld_coefficient_mJ_per_K2_per_mol_of_atoms": 0.82, "density_g_per_cm3": 9.43, "volume_Å3_per_atom": 24.64, "magnetic_order": "none", "formation_energy_with_spin_orbit_eV_per_atom": -0.689, "band_gap_with_spin_orbit_eV": 0.0, "states_at_fermi_level_with_spin_orbit_per_eV_per_atom": 0.36, "dimensions_of_bonding": 3, "is_polar": false, "nearest_neighbours_Å": {"Au–Sn": 2.83, "Ca–Au": 3.05, "Sr–Au": 3.1}, "neighbours": {"Sr1": "6 Au at 3.43 Å, 6 Sn at 3.57 Å and 2 Sr at 3.95 Å", "Sr2": "7 Au (3 at 3.10, 1 at 3.23 and 3 at 3.46 Å), 6 Sn (3 at 3.33 and 3 at 3.75 Å) and 1 Sr at 3.95 Å", "Ca": "8 Au (6 at 3.05 and 2 at 3.09 Å) and 6 Sn at 3.40 Å", "Au1": "4 Sn (3 at 2.92 and 1 at 3.04 Å), 3 Ca at 3.05 Å, 1 Sr at 3.23 Å and 3 Au at 3.43 Å", "Au2": "3 Sn at 2.83 Å and 6 Sr (3 at 3.43 and 3 at 3.46 Å)", "Au3": "4 Sn (1 at 3.05 and 3 at 3.06 Å), 1 Ca at 3.09 Å, 3 Sr at 3.10 Å and 3 Au at 3.43 Å", "Sn1": "7 Au (3 at 2.92, 1 at 3.04 and 3 at 3.06 Å), 3 Ca at 3.40 Å and 3 Sr at 3.75 Å", "Sn2": "4 Au (3 at 2.83 and 1 at 3.05 Å) and 6 Sr (3 at 3.33 and 3 at 3.57 Å)"}, "lowest_mixture_of_other_formulas": [{"formula": "SrAu2Sn2", "space_group": "P4/nmm", "share_of_atoms": 0.357, "formation_energy_eV_per_atom": -0.585, "structure_is_from": "the Materials Project"}, {"formula": "SrAu2", "space_group": "Imma", "share_of_atoms": 0.214, "formation_energy_eV_per_atom": -0.793, "structure_is_from": "the Materials Project"}, {"formula": "CaAuSn", "space_group": "Pnma", "share_of_atoms": 0.214, "formation_energy_eV_per_atom": -0.802, "structure_is_from": "the Materials Project"}, {"formula": "SrAuSn", "space_group": "Pnma", "share_of_atoms": 0.214, "formation_energy_eV_per_atom": -0.815, "structure_is_from": "the Materials Project"}], "energy_above_that_mixture_meV_per_atom": 34}, "notes_on_the_results": {"notes": ["No lower state came from starting with parallel spins."]}, "run_times": {"relaxation_and_ground_state": ["The learned potential PET-MAD, first guess at the structure, which DFT may not use (14 atoms): 11 s on 4 vCPUs (Intel Xeon).", "r²SCAN single point, 5 runs (14 atoms): from 13 s (98 k-points, light settings) to 25 s (98 k-points, spin-polarised, light settings) on 4 vCPUs (Intel Xeon), summing to 99 s.", "r²SCAN relaxation (14 atoms, 128 k-points, 6 steps): 16 s on 16 vCPUs (Intel Xeon).", "r²SCAN single point with band energies (14 atoms, 128 k-points, bands at 88 k-points): 21 s on 16 vCPUs (Intel Xeon).", "r²SCAN single point with density of states (14 atoms, 64 k-points, 512-point k-mesh for the density of states): 15 s on 16 vCPUs (Intel Xeon).", "r²SCAN+SOC single point with density of states (14 atoms, 64 k-points, 512-point k-mesh for the density of states): 26 s on 16 vCPUs (AMD EPYC).", "Together these used 28 vCPU-minutes."]}}